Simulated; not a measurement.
{"formula": "RbMoO3(IO3)", "space_group": "Pna2_1", "property": "point defect", "of": {"defect": "C on O's site", "site": ["O", "4a", 0.0611, 0.5183, 0.9744]}, "method": {"name": "HSE06 supercell at one k-point, with the atoms held where r²SCAN left them after a search in PBEsol, and corrected for its size", "program": "VASP 6.6.1, with our DFT code for the band gap and the permittivities, and pydefect 0.10.1 for the correction"}, "notes": ["VASP then ran HSE06 on seven of the defect's structures and on the perfect cell, with the atoms held. Those are the states that were stable in r²SCAN or might become so, and the hybrid hasn't tested any other charge. The valence-band top is the perfect cell's highest level, moved by r²SCAN's step from its k-point to the true top, and the gap of 3.8 eV is HSE06's by our DFT code. These values leave out spin–orbit coupling, which hardly changes the ground state's gap.", "In such a compound of Mo, HSE06's gap may be too wide as well as too narrow, and the levels' depths err with it.", "The remaining notes are on the crystal's structure and ground state.", "The gap in r²SCAN is typically 20 to 30% too narrow, by our tests."], "caution": "Some of these results are doubtful; see the notes after them.", "structure": {"cell": {"a": 7.744, "b": 10.315, "c": 7.38}, "sites": [["Rb", "4a", 0.0198, 0.1193, 0], ["Mo", "4a", 0.0073, 0.4697, 0.2326], ["I", "4a", 0.2219, 0.7407, 0.0678], ["O", "4a", 0.0611, 0.5183, 0.9744], ["O", "4a", 0.0717, 0.1556, 0.5623], ["O", "4a", 0.1319, 0.6516, 0.6687], ["O", "4a", 0.1359, 0.6596, 0.2705], ["O", "4a", 0.2016, 0.3916, 0.2653], ["O", "4a", 0.2193, 0.39, 0.684]], "relaxed_in": "r²SCAN", "starting_structure": "a measured one from the Crystallography Open Database"}, "values": {"host_band_gap_eV": 3.76, "stable_charges": null, "transition_levels": [{"charges": "+4/+3", "above_valence_band_eV": 2.19, "below_conduction_band_eV": 1.57}, {"charges": "+3/+2", "above_valence_band_eV": 2.72, "below_conduction_band_eV": 1.04}, {"charges": "+2/0", "above_valence_band_eV": 2.94, "below_conduction_band_eV": 0.82}, {"charges": "0/-2", "above_valence_band_eV": null, "below_conduction_band_eV": null}]}, "ground_state": {"method": "r²SCAN", "program": "our DFT code", "energy_above_hull_meV_per_atom": 0, "magnetic_order": "none"}, "notes_on_the_results": {"notes": ["Charges from +4 to −2 were calculated, in a supercell of 72 atoms whose images lie 10.7 Å apart. There, at one mean-value k-point, away from Γ, VASP relaxed 24 defect structures with PBEsol, and then, with r²SCAN, the best at each charge that the defect held. A relaxation stops, often at its first step in the second functional, once it is predicted to gain under 4 meV more in the first or 8 meV in the second, and that gain is counted. One that runs out of steps may have up to 50 meV left. The size correction (after Kumagai and Oba) uses a static permittivity of 9 to 22 by axis. Of three sites it is on the one that is lowest at a charge of −2, by 0.19 and 0.27 eV in PBEsol. Its other charges were started only there, and on another site its levels may differ. Of the six sites that O has, only three were calculated.", "The study in r²SCAN has these doubts. At a charge of −2, but for the move of the conduction-band bottom to HSE06's, electrons are bound hardly more deeply than in the perfect crystal, if at all, and may lie on the host. So that charge isn't counted. Whether a charge more negative than 0 is stable isn't known, since that turns on an energy that this method can't give. The hybrid ran only on its structures, so a level beside a charge of −2 isn't settled here either.", "As the Fermi level rises through the gap, the defect's charge seems to go from +4 to +3, then +2, then 0, then −2. (+4/+3) lies 2.19 eV above the valence-band top and 1.57 eV below the conduction-band bottom. (+3/+2) lies 2.72 eV above the valence-band top and 1.04 eV below the conduction-band bottom. (+2/0) lies 2.94 eV above the valence-band top and 0.82 eV below the conduction-band bottom. It takes more than one electron at once (negative U), and there the charge +1 lies 0.14 eV higher. (0/−2) isn't settled, and came out 3.31 eV above the valence-band top and 0.45 eV below the conduction-band bottom. It takes more than one electron at once (negative U), and there the charge −1 lies 0.15 eV higher.", "Counting from the valence-band top, the study from r²SCAN's energies, in the same gap, has (+4/+2) at 2.25 eV; (+2/0) at 2.85 eV; (0/−2) at 3.10 eV. Not all of that study's levels are settled.", "At a charge of −2, it has 2 Mo at 1.92 to 2.02 Å and 1 I at 2.12 Å, where O had 2 Mo at 1.87 to 2.01 Å, and lies 0.4 Å off the site. At a charge of 0, it has 1 O at 1.34 Å, where O had 2 Mo at 1.87 to 2.01 Å (of which 2 Mo are now 2.08 to 2.24 Å away), and lies 0.6 Å off the site, and 2 O atoms have moved 0.9 Å off their sites. At a charge of +2, it has 1 O at 1.23 Å, where O had 2 Mo at 1.87 to 2.01 Å (of which 2 Mo are now 2.10 to 2.23 Å away), and lies 1.0 Å off the site, and one Mo atom has moved 0.8 Å off its site. At a charge of +3, with one unpaired electron and 78% of the atoms' spin on one Mo, it has 3 O at 1.36 to 1.40 Å and 1 Mo at 2.06 Å, where O had 2 Mo at 1.87 to 2.01 Å (of which 1 Mo is now 2.95 Å away), and lies 1.7 Å off the site, and 2 O atoms have moved 1.0 to 1.1 Å towards the defect's site. At a charge of +4, it has 3 O at 1.38 Å and 1 Mo at 2.06 Å, where O had 2 Mo at 1.87 to 2.01 Å (of which 1 Mo is now 2.96 Å away), and lies 1.7 Å off the site, and 2 O atoms have moved 1.0 to 1.1 Å towards the defect's site.", "At a charge of +3, HSE06 leaves a force of 1.1 eV/Å, net of any in the perfect cell, on an atom, so that state might gain up to some tenths of an eV by relaxing.", "No charge more positive than +4 was calculated, though it may reach one, so a level may be missing. Only the nearest neighbours are listed, so longer bonds may be left out."], "on_the_method": {"known_error": "Only two deep acceptors' levels were checked, which were 0.06 and 0.13 eV deeper than measured."}}, "run_times": {"this_property": ["Our DFT code, r²SCAN single point (36 atoms, 3×3×3 k-mesh): 49 s on 4 vCPUs (Intel Xeon).", "Our DFT code, HSE06 single point with band energies (36 atoms, 3×3×3 k-mesh, bands at 2 k-points): 3.5 min on 32 vCPUs (Intel Xeon).", "Our DFT code, r²SCAN single point with band energies (36 atoms, 32 k-points, bands at 4 k-points): 21 s on 16 vCPUs (Intel Xeon).", "Our DFT code, r²SCAN DFPT Γ-point phonons, permittivity and Born charges with their ground state (36 atoms, 36 k-points, further k-points of its own for the field's response): 7.3 min on 16 vCPUs (Intel Xeon).", "pydefect, finite-size charge corrections, 33 runs: 2 to 4 s each on 4 vCPUs, summing to 72 s.", "Its runs, timed or not, include those on the perfect crystal, and the semilocal search for the defect's structures."]}}